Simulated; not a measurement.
{"formula": "AgGaSeS", "space_group": "I2_12_12_1", "property": "Seebeck coefficient against doping and temperature", "of": {"carriers": "holes"}, "method": {"name": "Boltzmann equation at a constant relaxation time, on r²SCAN's bands with spin–orbit coupling", "program": "The DFT code and BoltzTraP2 26.3.1"}, "notes": ["BoltzTraP2 interpolated the bands from 225 k-points that symmetry leaves distinct, and misses further points near the edges by about 1 meV.", "Each mass is that of one parabolic band with as many holes and the same conductivity or Seebeck coefficient.", "The values without an axis are for grains of all orientations side by side.", "While one sign of carrier conducts, the coefficient depends on how the relaxation time changes with energy, and not on its length. The second set of values has scattering in proportion to the density of states, which in doped crystals missed measurements by more, nearly always falling short, and sometimes had the wrong sign.", "Doping only moves the Fermi level in the static crystal's bands, which is crude at 10²¹ per cm³. Phonon drag and polarons are left out, and whether the crystal can be so doped or so heated isn't calculated.", "The remaining notes are on the crystal's structure and ground state.", "r²SCAN puts Cu's and Ag's filled d levels too high, so such a compound's gap is typically 0.6 to 1.1 eV too narrow, and can close."], "caution": "Some of these results are doubtful; see the notes after them.", "values": {"net_doping_per_cm3": [1e+18, 1e+19, 1e+20, 1e+21], "seebeck_coefficient_microvolt_per_K": {"300 K": [537, 346, 197, 104], "600 K": [712, 514, 324, 158], "900 K": [763, 576, 379, 191]}, "seebeck_coefficient_with_scattering_by_density_of_states_microvolt_per_K": {"300 K": [403, 212, 62, 13], "600 K": [560, 363, 177, 52], "900 K": [237, 449, 261, 102]}, "seebeck_coefficient_by_axis_microvolt_per_K": {"a": {"300 K": [567, 375, 214, 109], "600 K": [728, 530, 338, 167], "900 K": [776, 588, 391, 202]}, "b": {"300 K": [574, 381, 220, 107], "600 K": [724, 526, 333, 156], "900 K": [764, 576, 379, 187]}, "c": {"300 K": [495, 305, 163, 93], "600 K": [682, 485, 299, 148], "900 K": [745, 559, 364, 183]}}, "conductivity_over_relaxation_time_1e18_per_ohm_m_s": {"300 K": [0.032, 0.31, 2.7, 19], "600 K": [0.02, 0.2, 1.9, 15], "900 K": [0.015, 0.14, 1.4, 12]}, "conductivity_over_relaxation_time_by_axis_1e18_per_ohm_m_s": {"a": {"300 K": [0.026, 0.26, 2.5, 20], "600 K": [0.02, 0.2, 1.9, 17], "900 K": [0.016, 0.15, 1.5, 14]}, "b": {"300 K": [0.026, 0.26, 2.5, 21], "600 K": [0.02, 0.2, 1.9, 17], "900 K": [0.015, 0.15, 1.5, 13]}, "c": {"300 K": [0.043, 0.4, 2.9, 16], "600 K": [0.019, 0.19, 1.8, 13], "900 K": [0.013, 0.13, 1.2, 10]}}, "undoped_seebeck_coefficient_microvolt_per_K": {"900 K": -561}, "undoped_seebeck_coefficient_with_scattering_by_density_of_states_microvolt_per_K": {"900 K": -652}, "undoped_seebeck_coefficient_by_axis_microvolt_per_K": {"a": {"900 K": -552}, "b": {"900 K": -548}, "c": {"900 K": -582}}, "undoped_conductivity_over_relaxation_time_1e18_per_ohm_m_s": {"900 K": 0.004}, "undoped_conductivity_over_relaxation_time_by_axis_1e18_per_ohm_m_s": {"a": {"900 K": 0.0041}, "b": {"900 K": 0.0039}, "c": {"900 K": 0.0041}}, "undoped_carriers_of_each_sign_per_cm3": {"900 K": 2.4e+16}, "fermi_level_below_the_valence_band_top_eV": {"300 K": [-0.08, -0.02, 0.05, 0.15], "600 K": [-0.27, -0.15, -0.03, 0.12], "900 K": [-0.49, -0.31, -0.13, 0.07]}, "conductivity_mass_in_electron_masses": {"300 K": [0.89, 0.91, 1.1, 1.5], "600 K": [1.4, 1.4, 1.5, 1.8], "900 K": [2.0, 2.0, 2.0, 2.3]}, "seebeck_mass_in_electron_masses": {"300 K": [1.4, 1.5, 2.0, 3.8], "600 K": [2.7, 2.7, 2.9, 3.3], "900 K": [2.9, 2.9, 2.9, 3.0]}, "highest_power_factor_over_relaxation_time_1e10_W_per_m_K2_s": {"300 K": 21, "600 K": 38, "900 K": 46}, "doping_at_that_power_factor_per_cm3": {"300 K": 1e+21, "600 K": 9e+20, "900 K": 1e+21}, "seebeck_coefficient_at_that_power_factor_microvolt_per_K": {"300 K": 106, "600 K": 163, "900 K": 191}, "gap_of_these_bands_eV": 1.23}, "structure": {"cell": {"a": 5.767, "b": 5.989, "c": 10.694}, "sites": [["Ag", "4c", 0, 0.25, 0.1056], ["Ga", "4c", 0, 0.25, 0.6229], ["Se", "4a", 0.2736, 0, 0.25], ["S", "4b", 0.25, 0.5467, 0]], "relaxed_in": "r²SCAN", "starting_structure": "a calculated one from the Open Quantum Materials Database"}, "ground_state": {"method": "r²SCAN", "program": "dft", "energy_above_hull_meV_per_atom": 4, "magnetic_order": "none"}, "notes_on_the_results": {"notes": ["The undoped crystal's own electrons and holes change the coefficient by 10 μV/K or more up to 10¹⁸ per cm³ at 900 K, and the second set's often at heavier doping and lower temperature too. Those values hang on the gap, and on giving electrons and holes the same relaxation time. r²SCAN usually makes a gap too narrow. HSE06 gives these bands a gap of 1.83 eV.", "The bands have a gap of 1.23 eV, against a gap of 1.25 eV without spin–orbit coupling.", "Within 0.3 eV of their top, the valence bands have maxima at Γ (one valley), at a point near k = (0, 0.62, 0.01) (2 valleys, with one spin, 0.12 eV lower), at a point near k = (0, 0.64, 0) (2 valleys, with one spin, 0.14 eV lower), at Γ (one valley, 0.16 eV lower) and further off at other points. Here k is in the reciprocal axes of the conventional cell. Valleys with a barrier of under 15 meV between them count as one. Where the coupling parts the spins, a valley that is named for a point may lie beside it.", "The undoped values hang on the gap, and the coefficient above all on the assumption that electrons and holes have the same relaxation time. At 900 K they hold only for a perfect crystal, since a real one's defects can outnumber so few carriers. At 300 and 600 K the gap is too wide for the sums to give them.", "The highest power factor is sought among the dopings of 10¹⁷ to 10²¹ per cm³ that give the coefficient the carriers' own sign, and leave the Fermi level within 0.5 eV of the gap. At 900 K it is still rising at one of those limits."], "on_the_method": {"known_error": "In our only tests with gaps over 1 eV in r²SCAN, on three oxides and TiCoSb, whose gaps reach 2.2 eV, it fell short of all 14 measured coefficients, typically by a third."}}, "run_times": {"this_property": ["r²SCAN+SOC single point with band energies, 3 runs (8 atoms, 72 k-points): from 19 s (bands at 48 k-points) to 49 s (bands at 134 k-points) on 16 vCPUs (AMD EPYC), summing to 90 s.", "r²SCAN+SOC single point with band energies (8 atoms, 72 k-points, bands at 4 k-points): 29 s on 4 vCPUs (AMD EPYC).", "BoltzTraP2, band interpolation and Boltzmann transport (8 atoms, 10 bands, 225 irreducible k-points): 21 s on 4 vCPUs (Intel Xeon).", "BoltzTraP2, band interpolation and search for valleys (8 atoms, 10 bands, 225 irreducible k-points): 21 s on 4 vCPUs (Intel Xeon).", "Together these used 29 vCPU-minutes."]}}